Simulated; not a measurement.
{"material": "amorphous Ge₃₅Sb₃₁Se₂₅S₉", "nominal_atomic_percent": {"Ge": 35.0, "S": 9.0, "Sb": 31.0, "Se": 25.0}, "how_its_cells_were_made": "A learned potential (a NEP) cooled 6 melts of about 100 atoms (starting temperature 1200 K) at 0.7 K/ps, under 0.3 GPa, and another, PET-MAD, annealed them. VASP, in r²SCAN+rVV10 without spin, then relaxed each glass's atoms and volume at 0 K. The melts were cooled under a load, which was chosen to bring six trial glasses near their measured densities. So fast a quench leaves more disorder than a real glass has, and the composition may really crystallise or unmix.", "cell": "Number 4 of 6. One cell's values scatter about the glass's.", "atoms_in_the_cell": {"Ge": 36, "S": 9, "Sb": 32, "Se": 26}, "structure": {"method": "A learned potential's quench, last relaxed in r²SCAN+rVV10 by our DFT code.", "cubic_cell_side_angstrom": 14.214, "positions_angstrom": {"Ge": [[4.92, 2.3, 3.35], [12.53, 10.65, 10.26], [7.18, 1.44, 2.99], [0.68, 12.53, 3.49], [8.57, 11.45, 12.91], [11.09, 9.77, 12.24], [13.73, 11.57, 14.13], [0.35, 4.18, 10.58], [1.59, 7.0, 4.71], [8.08, 12.52, 0.81], [10.75, 2.21, 5.95], [3.43, 4.63, 12.96], [6.06, 0.28, 10.6], [0.48, 11.87, 10.18], [0.79, 9.64, 13.04], [2.45, 3.16, 11.25], [6.99, 3.99, 11.04], [8.68, 10.73, 9.47], [7.88, 8.02, 11.91], [6.9, 0.98, 6.63], [5.65, 3.64, 13.18], [2.64, 9.94, 0.63], [10.32, 12.97, 11.98], [6.07, 11.43, 1.68], [1.05, 11.88, 7.72], [2.8, 9.07, 5.3], [11.86, 7.39, 12.25], [9.53, 5.61, 5.56], [10.57, 4.22, 10.54], [3.55, 2.5, 9.08], [12.57, 13.33, 12.9], [12.81, 7.14, 9.93], [8.69, 2.59, 7.25], [5.86, 11.74, 7.05], [5.43, 5.85, 10.26], [7.65, 0.7, 0.65]], "S": [[8.78, 9.31, 13.75], [6.77, 13.68, 8.34], [1.99, 10.77, 11.43], [8.22, 3.21, 3.84], [10.11, 7.72, 6.32], [6.31, 7.61, 9.18], [12.82, 9.02, 8.68], [5.87, 2.49, 9.61], [0.44, 13.13, 1.35]], "Sb": [[1.07, 0.32, 5.29], [11.57, 5.39, 8.35], [13.8, 3.65, 8.07], [4.09, 8.61, 8.57], [4.41, 4.88, 2.79], [2.07, 4.97, 1.02], [11.88, 4.11, 4.34], [5.18, 4.87, 6.26], [11.66, 0.53, 0.77], [13.06, 12.98, 6.51], [9.6, 1.29, 13.12], [9.58, 1.9, 9.66], [14.02, 0.17, 10.89], [10.07, 3.42, 2.18], [12.78, 8.38, 4.78], [12.56, 3.12, 11.97], [2.69, 10.83, 3.24], [2.25, 0.71, 12.34], [9.67, 5.87, 12.5], [4.69, 12.84, 3.5], [7.86, 13.63, 4.66], [4.5, 2.03, 6.0], [0.39, 2.58, 0.92], [12.5, 4.48, 0.24], [3.42, 0.72, 1.87], [10.67, 12.46, 9.37], [9.11, 6.02, 1.38], [12.09, 1.37, 8.2], [5.77, 8.16, 0.19], [9.14, 8.71, 4.24], [10.48, 12.39, 2.08], [5.24, 1.03, 13.8]], "Se": [[4.76, 10.88, 13.89], [2.8, 13.18, 6.74], [1.2, 9.57, 7.0], [4.48, 11.07, 9.01], [3.4, 7.75, 1.23], [14.03, 2.63, 3.46], [7.87, 4.83, 7.38], [12.94, 11.46, 4.3], [10.37, 0.14, 4.76], [11.07, 7.68, 2.79], [7.77, 6.5, 3.93], [6.98, 11.22, 11.12], [3.6, 14.01, 10.29], [4.97, 8.63, 6.08], [9.64, 8.65, 10.25], [6.48, 5.23, 0.68], [0.86, 6.5, 10.26], [13.57, 6.76, 13.85], [13.97, 6.45, 6.11], [0.37, 7.9, 2.87], [2.54, 4.81, 4.82], [6.37, 9.27, 2.62], [7.85, 10.3, 7.33], [3.8, 5.06, 8.54], [3.99, 6.79, 11.98], [11.85, 10.47, 0.88]]}}, "density": {"method": "The volume that VASP's r²SCAN+rVV10 gave after the learned potential's quench.", "known_error": "It was about 4% under the measured density in 32 chalcogenide glasses and films.", "g_per_cm3": 5.12}, "thermal_conductivity": {"method": "Calculated by the harmonic theory of Allen and Feldman, in r²SCAN+rVV10 without spin, by our plane-wave PAW DFT code. That relaxed the cell's atoms again at its volume, to 0.003 eV/Å, and found its force constants by perturbation theory, at 300 eV and Γ. They were interpolated to 4×4×4 wavevectors, with the long-ranged forces of the Born charges. A mode's diffusivity sums its couplings to the others by the heat flux, and we gave that sum's delta function a Gaussian's standard deviation of 0.41 meV, which is four spacings of the lower half of the modes. The modes have Bose–Einstein statistics, and the structure is frozen at every temperature. Anharmonicity, the long free paths of sound waves, any electrons' heat and a film's interfaces are left out.", "known_error": "It usually reads low, and it failed its check on changes. For about 35 chalcogenide glasses and films at room temperature, it gave a median of about 0.75 of the measured value, and 0.6 to 1.15 for eight in ten. Most bulk selenides read about 0.7, as did Ge₂Sb₂Te₅, the best-measured film, while one laboratory's films and two Te-rich glasses mostly read high. It followed the changes among bulk Ge–Ga–Se glasses, but among like tellurides it did worse than assuming none. Other temperatures are unchecked, and many such glasses soften or crystallise below 600 K.", "at_300_k_w_per_m_k": 0.18, "along_x_y_and_z_at_300_k_w_per_m_k": [0.186, 0.168, 0.186], "by_temperature_w_per_m_k": {"100 K": 0.162, "150 K": 0.172, "200 K": 0.177, "250 K": 0.179, "300 K": 0.18, "400 K": 0.181, "500 K": 0.182, "600 K": 0.182}}, "dielectric_response": {"method": "Perturbation theory in r²SCAN+rVV10 by our DFT code, on one shifted k-point, with the ions' part from the harmonic modes at Γ. One soft mode can dominate that part in a cell.", "known_error": "These weren't checked against measurements, and defect levels in a quenched cell's gap can inflate them. In 99 chalcogenide cells the electronic constant was a median 6% above that of a method in VASP, and the static one 9%. In this cell, the program warned that the k-points may be too few for this response.", "electronic_dielectric_constant": 15.8, "static_dielectric_constant": 27.1, "mean_born_charges_e": {"Ge": 1.4, "S": -2.49, "Sb": 0.95, "Se": -2.25}}, "run_times": ["r²SCAN+rVV10 relaxation, perturbation theory with a field and Allen–Feldman sums in our DFT code (103 atoms): 1,160 s on 16 vCPUs (AMD EPYC)."]}